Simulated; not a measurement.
{"formula": "Ba2Ir3Al9", "space_group": "C2/c", "property": "Bader charges", "method": {"name": "r²SCAN, with Bader's analysis of the density", "program": "our DFT code", "known_error": "In our tests on over 100 crystals, our DFT code's and VASP's mean charges of an element differed by 0.01 e in the median, and by about 0.3 e at most, in perchlorates, where our DFT code's match a calculation with all the electrons."}, "notes": ["Sites are numbered by element in the order of the structure's list, and are given only where an element's atoms differ by 0.05 e or more.", "A Bader charge is not an oxidation state: in a salt it's usually smaller, and in an alloy it also counts how the atoms share the space.", "Our own script averages the atoms' charges, and gives any maximum of the density on a bond between two like atoms of a non-metal or metalloid to those atoms.", "Electrons between the atoms, as in an electride, count as an atom's unless the density has a maximum there.", "The values leave out spin–orbit coupling."], "caution": "The crystal's structure or ground state is in some doubt; see the notes after the results.", "values": {"mean_charges_e": {"Ba": 1.02, "Ir": -4.3, "Al": 1.21}, "charges_of_unlike_sites_e": {"Ir1": -4.36, "Ir2": -4.27, "Al1": 0.71, "Al2": 1.4, "Al3": 1.65, "Al4": 0.59, "Al5": 1.44}, "mean_basin_volumes_Å3": {"Ba": 23.3, "Ir": 37.7, "Al": 11.3}}, "structure": {"cell": {"a": 13.428, "b": 7.661, "c": 11.147, "beta": 114.31}, "sites": [["Ba", "8f", 0.1698, 0.0856, 0.248], ["Ir", "4c", 0.25, 0.25, 0], ["Ir", "8f", 0.0839, 0.2481, 0.5007], ["Al", "4e", 0, 0.3803, 0.25], ["Al", "8f", 0.0627, 0.088, 0.9354], ["Al", "8f", 0.0923, 0.4165, 0.0325], ["Al", "8f", 0.0984, 0.3153, 0.7484], ["Al", "8f", 0.2262, 0.4199, 0.443]], "relaxed_in": "r²SCAN", "starting_structure": "a calculated one from the Alexandria database"}, "ground_state": {"method": "r²SCAN", "program": "our DFT code", "energy_above_hull_meV_per_atom": 76, "magnetic_order": "none"}, "notes_on_the_results": {"notes": ["The remaining notes are on the crystal's structure and ground state.", "Another structure of this formula, one built by analogy with a form of Ca₂Ir₃Al₉, in space group Cmcm, lies 28 meV per atom below the crystal."]}, "run_times": {"this_property": ["Our DFT code, r²SCAN single point with Bader charges (28 atoms, 192 k-points): 34 s on 16 vCPUs (Intel Xeon)."]}}